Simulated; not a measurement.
{"formula": "AgPuF6", "space_group": "P-31c", "property": "Bader charges", "method": {"name": "r²SCAN+U (U = 1 eV on Pu), with Bader's analysis of the density", "program": "our DFT code", "known_error": "In our tests on over 100 crystals, our DFT code's and VASP's mean charges of an element differed by 0.01 e in the median, and by about 0.3 e at most, in perchlorates, where our DFT code's match a calculation with all the electrons."}, "notes": ["A Bader charge is not an oxidation state: in a salt it's usually smaller, and in an alloy it also counts how the atoms share the space.", "Our own script averages the atoms' charges, and gives any maximum of the density on a bond between two like atoms of a non-metal or metalloid to those atoms.", "The values leave out spin–orbit coupling.", "The remaining notes are on the crystal's structure and ground state.", "r²SCAN+U can choose the wrong magnetic order, or give one to a crystal that really has none."], "caution": "The crystal's structure or ground state is in some doubt; see the notes after the results.", "structure": {"cell": {"a": 5.544, "c": 10.979}, "sites": [["Ag", "2c", "1/3", "2/3", 0.25], ["Pu", "2b", 0, 0, 0], ["F", "12i", 0.0371, 0.3202, 0.1119]], "relaxed_in": "r²SCAN+U (U = 1 eV on Pu)", "starting_structure": "a calculated one from the Alexandria database"}, "values": {"mean_charges_e": {"Ag": 0.98, "Pu": 2.93, "F": -0.65}, "mean_basin_volumes_Å3": {"Ag": 19.0, "Pu": 15.1, "F": 17.2}}, "ground_state": {"method": "r²SCAN+U", "program": "our DFT code", "energy_above_hull_meV_per_atom": 96, "magnetic_order": "ferromagnetic", "kind_of_order_is_decided_in_this_method": false}, "notes_on_the_results": {"notes": ["The basins leave out 6% of the cell, where the density is under 0.001 electrons per bohr³.", "The remaining notes are on the crystal's structure and ground state.", "Another structure of this formula, one built by analogy with a form of AgUF₆, in space group P4_2/mcm, lies 9 meV per atom below the crystal.", "The ground state's moments on plutonium are the spins alone, without the orbital moments that spin–orbit coupling brings. The real moments on plutonium, and their order, may be quite different, or they may vanish.", "The magnetic order is undecided, since the lowest states are too close to rank with confidence.", "The gap depends on the order: in r²SCAN+U and on the same k-points, another state, with opposed spins and no net moment, has a gap that is 0.09 eV wider."]}, "run_times": {"this_property": ["Our DFT code, r²SCAN+U single point with Bader charges (16 atoms, 196 k-points, spin-polarised): 54 s on 16 vCPUs (Intel Xeon)."]}}